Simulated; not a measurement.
{"formula": "LaYCuSi3", "space_group": "Fmmm", "property": "relaxed structure and formation energy", "method": {"name": "r²SCAN", "program": "dft", "known_error": "On alloys and other crystals with few anions or none in our tests, it missed measured formation enthalpies by 0.05 eV per atom and volumes by 1.5% on average. Its competing phases and elements may have used any of our builds. Put on one zero, their energies agreed within 0.13 meV per atom in nine of ten, but about one magnetic run in fifty ended in another state."}, "notes": ["A learned potential took the relaxation's first steps, and DFT finished it. No distortion of lower symmetry was looked for, except any that an order of spins or orbitals brings, so the crystal may be unstable against one.", "The hull is built from a list of measured and predicted phases of these elements, in the same method. Most of those were relaxed by a learned potential and then loosely by DFT, which in a few left the potential's cell as it was.", "In our tests the cohesive energies of 22 transition metals missed by 0.4 eV per atom on average, and a compound carries its elements' errors in proportion.", "The states at the Fermi level are averaged over about 0.1 eV.", "A label such as Si1 counts that element's sites, in the structure's order.", "The formation energy is relative to double hcp La, hcp Y (ferromagnetic in r²SCAN, unlike the real metal; the moments lower that metal by about 40 meV per Y atom), fcc Cu and diamond Si."], "values": {"formation_energy_eV_per_atom": -0.781, "energy_above_hull_meV_per_atom": 25, "cohesive_energy_eV_per_atom": 5.11, "band_gap_eV": 0.0, "states_at_fermi_level_per_eV_per_atom": 0.29, "unenhanced_sommerfeld_coefficient_mJ_per_K2_per_mol_of_atoms": 0.69, "density_g_per_cm3": 5.17, "volume_Å3_per_atom": 20.11, "magnetic_order": "none", "dimensions_of_bonding": 3, "is_polar": false, "nearest_neighbours_Å": {"Cu–Si": 2.28, "Y–Si": 3.12, "La–Si": 3.16}, "neighbours": {"La": "8 Si (4 at 3.16 and 4 at 3.17 Å), 4 Cu at 3.17 Å, 2 La at 4.04 Å and 4 Y at 4.04 Å", "Y": "10 Si (2 at 3.12, 4 at 3.15 and 4 at 3.17 Å) and 2 Cu at 3.19 Å", "Cu": "3 Si (2 at 2.28 and 1 at 2.36 Å), 4 La at 3.17 Å and 2 Y at 3.19 Å", "Si1": "1 Cu at 2.36 Å, 2 Si at 2.38 Å, 2 Y at 3.12 Å and 4 La at 3.16 Å", "Si2": "1 Cu at 2.28 Å, 2 Si at 2.33 and 2.38 Å, 4 Y (2 at 3.15 and 2 at 3.17 Å) and 2 La at 3.17 Å"}, "lowest_mixture_of_other_formulas": [{"formula": "La2CuSi3", "space_group": "Fmmm", "share_of_atoms": 0.5, "formation_energy_eV_per_atom": -0.811, "structure_is_from": "Alexandria"}, {"formula": "Y2CuSi3", "space_group": "Fmmm", "share_of_atoms": 0.5, "formation_energy_eV_per_atom": -0.8, "structure_is_from": "OQMD"}], "energy_above_that_mixture_meV_per_atom": 25}, "structure": {"cell": {"a": 8.073, "b": 8.531, "c": 14.015}, "sites": [["La", "8f", 0.25, 0.25, 0.25], ["Y", "8h", 0, 0.2428, 0], ["Cu", "8i", 0, 0, 0.3349], ["Si", "8i", 0, 0, 0.1664], ["Si", "16n", 0.2433, 0, 0.417]], "relaxed_in": "r²SCAN", "before_relaxation": {"source": "a calculated one from the Open Quantum Materials Database", "space_group": "Fmmm", "cell": {"a": 8.105, "b": 8.452, "c": 14.064}, "sites": [["La", "8f", 0.25, 0.25, 0.25], ["Y", "8h", 0, 0.2426, 0], ["Cu", "8i", 0, 0, 0.3355], ["Si", "8i", 0, 0, 0.1669], ["Si", "16n", 0.2448, 0, 0.4171]]}}, "notes_on_the_results": {"notes": ["Another structure of this formula, one from OQMD in space group Fmmm too but with its atoms arranged differently, lies 16 meV per atom below the crystal. That structure has a formation energy of −0.797 eV per atom and 20.1 Å³ per atom, and is listed with 12 atoms in its primitive cell. On its own mesh of k-points, that structure's gap is zero in r²SCAN.", "No lower state came from starting with parallel or opposed spins.", "Its electrons could fill whole bands, but these overlap the next by at least 0.80 eV."]}, "run_times": {"relaxation_and_ground_state": ["The learned potential PET-MAD, first guess at the structure, which DFT may not use (12 atoms): 13 s on 4 vCPUs (AMD EPYC).", "r²SCAN single point, 7 runs (12 atoms): from 10 s (144 k-points, light settings) to 24 s (144 k-points, spin-polarised, light settings) on 4 vCPUs (AMD EPYC), summing to 2.0 min.", "r²SCAN single point, 4 runs (24 atoms, 72 k-points, spin-polarised, light settings): 9 to 54 s each on 16 vCPUs, summing to 97 s.", "r²SCAN relaxation (12 atoms, 189 k-points, 5 steps): 14 s on 16 vCPUs (AMD EPYC).", "r²SCAN single point with band energies (12 atoms, 180 k-points, bands at 160 k-points): 17 s on 16 vCPUs (AMD EPYC).", "Together these used 43 vCPU-minutes."]}}